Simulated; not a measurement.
{"formula": "Ba7Mn8V2O10F23", "space_group": "Cmmm", "property": "magnetic ground state among collinear orders", "method": {"name": "r²SCAN+U (U = 1.7 eV on Mn and 1 eV on V)", "program": "dft", "known_error": "On oxides and halides with a U in our tests, it told rightly whether a magnet has a net moment or is an antiferromagnet in 158 of 184, missed measured ordered moments by 0.3 μB on average, and gave an order to 10 of 11 that really have none. Its competing phases and elements may have used any of our builds. Put on one zero, their energies agreed within 0.13 meV per atom in nine of ten, but about one magnetic run in fifty ended in another state."}, "notes": ["The moments are spins alone, and a site's is that within a sphere whose radius is about 0.4 of its atom's shortest bond.", "A label such as Mn1 counts that element's sites, in the structure's order.", "The polarisation is averaged over about 0.1 eV."], "caution": "Some of these results are doubtful; see the notes after them.", "structure": {"cell": {"a": 10.652, "b": 22.743, "c": 6.019}, "sites": [["Ba", "2a", 0, 0, 0], ["Ba", "4j", 0, 0.1286, 0.5], ["Ba", "8p", 0.202, 0.3696, 0], ["Mn", "4f", 0.25, 0.25, 0.5], ["Mn", "4h", 0.2003, 0, 0.5], ["Mn", "4i", 0, 0.2162, 0], ["Mn", "4l", 0, 0.5, 0.2635], ["V", "4j", 0, 0.368, 0.5], ["O", "4h", 0.3788, 0, 0.5], ["O", "8n", 0, 0.4122, 0.2609], ["O", "8q", 0.1325, 0.3268, 0.5], ["F", "2d", 0, 0, 0.5], ["F", "4g", 0.379, 0, 0], ["F", "4i", 0, 0.1255, 0], ["F", "4i", 0, 0.304, 0], ["F", "16r", 0.1433, 0.2052, 0.2504], ["F", "16r", 0.1672, 0.0632, 0.2642]], "relaxed_in": "r²SCAN+U (U = 1.7 eV on Mn and 1 eV on V)", "starting_structure": "a calculated one from the Open Quantum Materials Database"}, "values": {"magnetic_order": "ferrimagnetic", "kind_of_order_is_decided_in_this_method": false, "net_moment_μB_per_formula_unit": 17.0, "magnetisation_T": 0.27, "site_moments_μB": {"Mn1": 4.26, "Mn2": 3.78, "Mn3": -4.12, "Mn4": 3.43, "V": 0.14, "O1": -0.12, "O2": -0.05, "F2": 0.03, "F3": -0.03, "F4": -0.03, "F6": 0.03}, "spin_polarisation_at_fermi_level_percent": 100, "whole_band_gap_of_the_insulating_spin_eV": 2.55, "list_of_orders": [{"order": "the ground state's order (spins opposed in none of the Mn2–Mn4 pairs at 3.49 Å, all of the Mn1–Mn3 pairs at 4.09 Å, none of the Mn2–Mn2 pairs at 4.29 Å, none of the Mn3–Mn3 pairs at 5.55 Å and none of the Mn1–Mn2 pairs at 5.72 Å)", "energy_meV_per_magnetic_atom": -6.4}, {"order": "spins opposed in none of the Mn2–Mn4 pairs at 3.49 Å, all of the Mn1–Mn3 pairs at 4.09 Å, none of the Mn2–Mn2 pairs at 4.29 Å, none of the Mn3–Mn3 pairs at 5.55 Å and all of the Mn1–Mn2 pairs at 5.72 Å", "energy_meV_per_magnetic_atom": -6.1}, {"order": "spins opposed in none of the Mn2–Mn4 pairs at 3.49 Å, half of the Mn1–Mn3 pairs at 4.09 Å, none of the Mn2–Mn2 pairs at 4.29 Å, none of the Mn3–Mn3 pairs at 5.55 Å and half of the Mn1–Mn2 pairs at 5.72 Å", "energy_meV_per_magnetic_atom": -3.4}, {"order": "parallel spins", "energy_meV_per_magnetic_atom": 0}, {"order": "spins opposed in half of the Mn2–Mn4 pairs at 3.49 Å, all of the Mn1–Mn3 pairs at 4.09 Å, all of the Mn2–Mn2 pairs at 4.29 Å, none of the Mn3–Mn3 pairs at 5.55 Å and half of the Mn1–Mn2 pairs at 5.72 Å", "energy_meV_per_magnetic_atom": 34}]}, "ground_state": {"method": "r²SCAN+U", "program": "dft", "energy_above_hull_meV_per_atom": 0}, "notes_on_the_results": {"notes": ["By their coarse meshes of k-points, the list's energies can be several meV off.", "The magnetic order is undecided, since the lowest states are too close to rank with confidence. One of them has a net moment of 27.0 μB per formula unit, and the values are for another. Spins are parallel out to 3.49 Å, and opposed in all of the Mn1–Mn3 pairs at 4.09 Å and in none of the Mn2–Mn2 pairs at 4.27 Å. The pairs that F bridges at over 140° are Mn–F–Mn at 4.09 Å (144°), all opposed; and Mn–F–Mn at 4.27 Å (180°), all parallel.", "This is the lowest state found from 84 collinear starts. The list's distances and energies, per Mn, are from rougher runs with fewer k-points, on the structure relaxed from parallel spins. With the two compared states relaxed and with the full k-points, this state lies 6.5 meV per Mn below parallel spins. The list leaves out further states, from −3.2 up.", "The electrons with a U may settle in several states, and this is the lowest that a search found in this cell.", "The ground state's Fermi level lies about 0.2 eV above a gap of about 0.4 eV, with 1 electron between them for every 50 atoms, and about 0.8 eV below a gap of about 1.2 eV, with 3 holes between them for every 50 atoms. It is a half-metal, with its gap in the minority spin.", "The crystal comes out as a metal with its U, which suits insulators: a U favours moments, and an order of charges or orbitals that would open a gap can be missed."]}}